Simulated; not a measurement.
{"formula": "Ag2Cr3TaS8", "space_group": "Pmna", "property": "magnetic ground state among collinear orders", "method": {"name": "r²SCAN", "program": "dft", "known_error": "On insulators without a U in our tests, it told rightly whether a magnet has a net moment or is an antiferromagnet in 124 of 135, missed measured ordered moments by 0.4 μB on average, and gave an order to 9 of 22 that really have none. Its competing phases and elements may have used any of our builds. Put on one zero, their energies agreed within 0.13 meV per atom in nine of ten, but about one magnetic run in fifty ended in another state."}, "notes": ["The moments are spins alone, and a site's is that within a sphere whose radius is about 0.4 of its atom's shortest bond.", "A label such as Cr2 counts that element's sites, in the structure's order.", "The values with spin–orbit coupling rest on a further run, with no atom moved and the spins started along c. All the others leave it out."], "caution": "Some of these results are doubtful; see the notes after them.", "values": {"magnetic_order": "antiferromagnetic", "kind_of_order_is_decided_in_this_method": true, "net_moment_μB_per_formula_unit": 0.0, "site_moments_μB": {"Cr2": [2.79, -2.79], "Cr1": [2.79, -2.79], "S1": [0.09, -0.09], "S3": [0.05, -0.05], "S2": [0.04, -0.04]}, "with_spin_orbit": {"sizes_of_spin_moments_μB": {"Cr": 2.79}}, "without_it_on_the_same_k_points": {"sizes_of_spin_moments_μB": {"Cr": 2.79}}, "list_of_orders": [{"order": "the ground state's order (spins opposed in none of the Cr1–Cr2 pairs at 3.65 Å, all at 6.22 Å and none of the Cr1–Cr1 pairs at 6.30 Å)", "energy_meV_per_magnetic_atom": -4.2}, {"order": "parallel spins", "energy_meV_per_magnetic_atom": 0}, {"order": "spins opposed in half of the Cr1–Cr2 pairs at 3.65 Å, half at 6.22 Å and none of the Cr1–Cr1 pairs at 6.30 Å", "energy_meV_per_magnetic_atom": 13.9}, {"order": "spins opposed in all of the Cr1–Cr2 pairs at 3.65 Å, none at 6.22 Å and none of the Cr1–Cr1 pairs at 6.30 Å", "energy_meV_per_magnetic_atom": 35}]}, "structure": {"cell": {"a": 7.307, "b": 7.203, "c": 10.254}, "sites": [["Ag", "4h", 0, 0.2312, 0.373], ["Cr", "2a", 0, 0, 0], ["Cr", "4g", 0.25, 0.7431, 0.25], ["Ta", "2d", 0, 0.5, 0], ["S", "4h", 0, 0.0405, 0.7662], ["S", "4h", 0, 0.4838, 0.7615], ["S", "8i", 0.2269, 0.2488, 0.9874]], "relaxed_in": "r²SCAN", "starting_structure": "a calculated one from the Materials Project"}, "ground_state": {"method": "r²SCAN", "program": "dft", "energy_above_hull_meV_per_atom": 0}, "notes_on_the_results": {"notes": ["By their coarse meshes of k-points, the list's energies can be several meV off.", "The crystal's relaxation began in space group P222_1 with 28 atoms in the primitive cell, and ended within 0.03 Å of the higher symmetry of space group Pmna.", "Spins are parallel out to 3.65 Å, and opposed in all of the Cr2–Cr2 pairs at 6.21 Å and in all of the Cr1–Cr2 pairs at 6.21 Å. The spins form (010) layers 1.9 to 3.5 Å apart, three up and three down.", "This is the lowest state found from 18 collinear starts. The list's distances and energies, per Cr, are from rougher runs with fewer k-points, on the structure relaxed from parallel spins. With the two compared states relaxed and with the full k-points, this state lies 4.0 meV per Cr below parallel spins. The list leaves out further states, from +14.5 up.", "Without a U, the gap in r²SCAN of a compound with moments on an open d shell can be several times too narrow."]}}